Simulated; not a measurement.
{"material": "amorphous Nd₀.₆Sc₀.₄O₁.₅ on 4H-SiC", "family": "amorphous insulators on GaN and silicon carbide", "design": {"channel": "4H-SiC", "host": "Nd", "guest": "Sc", "share": 0.4, "nitrogen": 0}, "what": "one periodic stack of amorphous Nd₀.₆Sc₀.₄O₁.₅ and 4H-SiC(0001), with two interfaces", "formula": "Nd23Sc15C120H24O69Si120", "method": "Quenched from the melt with the learned potential PET-MAD, and partly relaxed in r²SCAN (our DFT code) with the channel's inner planes held. The barriers use this stack's line-up, HSE06 edges for the channel, and dielectric-dependent PBE0 edges for the vibrating glass. The channel is two mirrored halves, whose backs are capped with hydrogen and face each other across a gap.", "check_against_measurements": {"summary": "Barriers for holes were compared with 18 photoemission values from three groups, mostly of simple oxides on GaN. A change of insulator within one group's values was 0.63 eV off, against 1.03 eV for predicting no change, but among the metal oxides alone it was hardly better than predicting no change. Barriers for electrons failed the same check (1.6 eV off, no better than no change), and oxynitrides, the interface's own dipole and the other properties are unchecked.", "properties": {"barrier for holes": {"bar": "missed, with an error in a change of 0.63 eV, where 0.5 was allowed and predicting no change gives 1.03", "least_change_taken_as_resolved": "0.65 eV"}}, "failed": {"barrier for electrons": "an error in a change of 1.63 eV, against a bar of 0.50 and 1.60 for predicting no change"}}, "known_limit": "Against 12 measured cases on GaN and SiC, ten of this method's conduction edges were within about 0.8 eV, as often high as low. MgO's was about 3 eV too low, and that of an oxide of Al and Ti 1.5 eV too high. So a change in the barrier for electrons between insulators was no better than predicting none. Where our DFT code holds a lanthanide's 4f shell in the core, it uses pslibrary's PAW files with an added f projector. That projector was set by agreement with VASP, so a repeat in VASP isn't wholly independent.", "caveats": ["The learned potential treated Nd as La. DFT has Nd with its 4f shell in the core, so the edges leave out any 4f levels.", "By our own rule, a cell is partly crystallised if its cations' strongest Bragg peak is over half a perfect crystal's. Glassy ones have 0.15 to 0.4 of it, and some lie between.", "The hybrid's gaps of these glasses can miss those of real films by about 2 eV either way. Silica's is 9.9 eV against a measured 8.9 (Afanas'ev and Stesmans, 2000), and MgO's barriers on GaN are 2.3 eV for holes and 0.1 for electrons, against a measured 1.2 and 2.8 (Supardan and colleagues, 2019)."], "quench_ps": 13.8, "partly_crystallised": false, "strongest_bragg_peak_of_the_cations": 0.386, "barriers_ev": {"electrons": 0.641, "holes": 1.532}, "r2scan_gap_at_one_k_point_ev": 1.77, "largest_force_left_ev_angstrom": 0.123, "structure_from_learned_potential": {"lattice_angstrom": [[9.228, 5.328, 0.0], [-9.228, 5.328, 0.0], [0.0, 0.0, 45.985]], "sites_fractional": [["Si", 0.9999, 0.5013, 0.5972], ["Si", 0.1701, 0.8325, 0.5959], ["Si", 0.9995, 0.9926, 0.5955], ["Si", 0.1643, 0.3289, 0.5961], ["Si", 0.3301, 0.6628, 0.5974], ["Si", 0.3299, 0.1636, 0.5905], ["Si", 0.4985, 0.4995, 0.5977], ["Si", 0.6626, 0.8309, 0.5986], ["Si", 0.5001, 0.0037, 0.5972], ["Si", 0.6635, 0.3317, 0.5965], ["Si", 0.8345, 0.6661, 0.5954], ["Si", 0.833, 0.1679, 0.5979], ["C", 0.1667, 0.6649, 0.5824], ["C", 0.3339, 0.9987, 0.5812], ["C", 0.1624, 0.1634, 0.5812], ["C", 0.3322, 0.4973, 0.5831], ["C", 0.4975, 0.833, 0.5839], ["C", 0.4988, 0.3343, 0.5822], ["C", 0.6649, 0.6656, 0.5832], ["C", 0.8318, 0.9984, 0.584], ["C", 0.6672, 0.1671, 0.5828], ["C", 0.8314, 0.4977, 0.5826], ["C", 0.0018, 0.8297, 0.5814], ["C", 0.9994, 0.3331, 0.5831], ["Si", 0.1666, 0.6661, 0.5415], ["Si", 0.3336, 0.9995, 0.5405], ["Si", 0.1657, 0.1662, 0.5404], ["Si", 0.3333, 0.4999, 0.5417], ["Si", 0.4997, 0.8333, 0.5422], ["Si", 0.5001, 0.334, 0.5409], ["Si", 0.666, 0.6666, 0.5418], ["Si", 0.8324, 0.9995, 0.5421], ["Si", 0.6672, 0.1667, 0.5417], ["Si", 0.8331, 0.4994, 0.5415], ["Si", 0.0002, 0.8324, 0.5409], ["Si", 0.9997, 0.3334, 0.5418], ["C", 0.1667, 0.5, 0.5276], ["C", 0.3333, 0.8333, 0.5276], ["C", 0.1667, 1.0, 0.5276], ["C", 0.3333, 0.3333, 0.5276], ["C", 0.5, 0.6667, 0.5276], ["C", 0.5, 0.1667, 0.5276], ["C", 0.6667, 0.5, 0.5276], ["C", 0.8333, 0.8333, 0.5276], ["C", 0.6667, 1.0, 0.5276], ["C", 0.8333, 0.3333, 0.5276], ["C", 0.0, 0.6667, 0.5276], ["C", 0.0, 0.1667, 0.5276], ["Si", 0.1667, 0.5, 0.4864], ["Si", 0.3333, 0.8333, 0.4864], ["Si", 0.1667, 1.0, 0.4864], ["Si", 0.3333, 0.3333, 0.4864], ["Si", 0.5, 0.6667, 0.4864], ["Si", 0.5, 0.1667, 0.4864], ["Si", 0.6667, 0.5, 0.4864], ["Si", 0.8333, 0.8333, 0.4864], ["Si", 0.6667, 1.0, 0.4864], ["Si", 0.8333, 0.3333, 0.4864], ["Si", 0.0, 0.6667, 0.4864], ["Si", 0.0, 0.1667, 0.4864], ["C", 0.1667, 0.6667, 0.4727], ["C", 0.3333, 0.0, 0.4727], ["C", 0.1667, 0.1667, 0.4727], ["C", 0.3333, 0.5, 0.4727], ["C", 0.5, 0.8333, 0.4727], ["C", 0.5, 0.3333, 0.4727], ["C", 0.6667, 0.6667, 0.4727], ["C", 0.8333, 0.0, 0.4727], ["C", 0.6667, 0.1667, 0.4727], ["C", 0.8333, 0.5, 0.4727], ["C", 0.0, 0.8333, 0.4727], ["C", 0.0, 0.3333, 0.4727], ["Si", 0.1667, 0.6667, 0.4317], ["Si", 0.3333, 0.0, 0.4317], ["Si", 0.1667, 0.1667, 0.4317], ["Si", 0.3333, 0.5, 0.4317], ["Si", 0.5, 0.8333, 0.4317], ["Si", 0.5, 0.3333, 0.4317], ["Si", 0.6667, 0.6667, 0.4317], ["Si", 0.8333, 0.0, 0.4317], ["Si", 0.6667, 0.1667, 0.4317], ["Si", 0.8333, 0.5, 0.4317], ["Si", 0.0, 0.8333, 0.4317], ["Si", 0.0, 0.3333, 0.4317], ["C", 1.0, 0.5, 0.4181], ["C", 0.1667, 0.8333, 0.4181], ["C", 0.0, 0.0, 0.4181], ["C", 0.1667, 0.3333, 0.4181], ["C", 0.3333, 0.6667, 0.4181], ["C", 0.3333, 0.1667, 0.4181], ["C", 0.5, 0.5, 0.4181], ["C", 0.6667, 0.8333, 0.4181], ["C", 0.5, 1.0, 0.4181], ["C", 0.6667, 0.3333, 0.4181], ["C", 0.8333, 0.6667, 0.4181], ["C", 0.8333, 0.1667, 0.4181], ["Si", 1.0, 0.5, 0.3769], ["Si", 0.1667, 0.8333, 0.3769], ["Si", 0.0, 0.0, 0.3769], ["Si", 0.1667, 0.3333, 0.3769], ["Si", 0.3333, 0.6667, 0.3769], ["Si", 0.3333, 0.1667, 0.3769], ["Si", 0.5, 0.5, 0.3769], ["Si", 0.6667, 0.8333, 0.3769], ["Si", 0.5, 1.0, 0.3769], ["Si", 0.6667, 0.3333, 0.3769], ["Si", 0.8333, 0.6667, 0.3769], ["Si", 0.8333, 0.1667, 0.3769], ["C", 0.1667, 0.6667, 0.3632], ["C", 0.3333, 0.0, 0.3632], ["C", 0.1667, 0.1667, 0.3632], ["C", 0.3333, 0.5, 0.3632], ["C", 0.5, 0.8333, 0.3632], ["C", 0.5, 0.3333, 0.3632], ["C", 0.6667, 0.6667, 0.3632], ["C", 0.8333, 0.0, 0.3632], ["C", 0.6667, 0.1667, 0.3632], ["C", 0.8333, 0.5, 0.3632], ["C", 0.0, 0.8333, 0.3632], ["C", 0.0, 0.3333, 0.3632], ["H", 0.1667, 0.6667, 0.3399], ["H", 0.3333, 0.0, 0.3399], ["H", 0.1667, 0.1667, 0.3399], ["H", 0.3333, 0.5, 0.3399], ["H", 0.5, 0.8333, 0.3399], ["H", 0.5, 0.3333, 0.3399], ["H", 0.6667, 0.6667, 0.3399], ["H", 0.8333, 0.0, 0.3399], ["H", 0.6667, 0.1667, 0.3399], ["H", 0.8333, 0.5, 0.3399], ["H", 0.0, 0.8333, 0.3399], ["H", 0.0, 0.3333, 0.3399], ["Si", 0.0026, 0.5023, 0.0014], ["Si", 0.1721, 0.8372, 0.998], ["Si", 0.0036, 0.0062, 0.9976], ["Si", 0.1728, 0.3393, 0.0002], ["Si", 0.3376, 0.6712, 0.9996], ["Si", 0.3346, 0.1678, 0.9992], ["Si", 0.5019, 0.4996, 0.0004], ["Si", 0.6677, 0.8347, 0.9993], ["Si", 0.5047, 0.0036, 0.0009], ["Si", 0.6661, 0.3322, 0.0003], ["Si", 0.8348, 0.6676, 0.9984], ["Si", 0.8404, 0.1733, 0.9995], ["C", 0.1699, 0.6708, 0.0131], ["C", 0.3351, 0.0011, 0.0136], ["C", 0.1681, 0.1695, 0.0134], ["C", 0.3378, 0.505, 0.0138], ["C", 0.5021, 0.8353, 0.0141], ["C", 0.5008, 0.3332, 0.0141], ["C", 0.6697, 0.6676, 0.0134], ["C", 0.8366, 0.0032, 0.0127], ["C", 0.6718, 0.1696, 0.014], ["C", 0.8342, 0.5018, 0.0133], ["C", 0.0028, 0.8363, 0.0113], ["C", 0.0052, 0.3378, 0.0142], ["Si", 0.1671, 0.6675, 0.0546], ["Si", 0.3331, 0.9999, 0.0545], ["Si", 0.1665, 0.1668, 0.0543], ["Si", 0.3342, 0.501, 0.0547], ["Si", 0.5003, 0.8334, 0.0548], ["Si", 0.4998, 0.333, 0.0548], ["Si", 0.6675, 0.6669, 0.0544], ["Si", 0.8341, 0.0006, 0.0541], ["Si", 0.6676, 0.167, 0.0548], ["Si", 0.8335, 0.5004, 0.0547], ["Si", 0.0005, 0.8342, 0.0537], ["Si", 0.0008, 0.3339, 0.055], ["C", 0.1667, 0.5, 0.0683], ["C", 0.3333, 0.8333, 0.0683], ["C", 0.1667, 1.0, 0.0683], ["C", 0.3333, 0.3333, 0.0683], ["C", 0.5, 0.6667, 0.0683], ["C", 0.5, 0.1667, 0.0683], ["C", 0.6667, 0.5, 0.0683], ["C", 0.8333, 0.8333, 0.0683], ["C", 0.6667, 1.0, 0.0683], ["C", 0.8333, 0.3333, 0.0683], ["C", 0.0, 0.6667, 0.0683], ["C", 0.0, 0.1667, 0.0683], ["Si", 0.1667, 0.5, 0.1095], ["Si", 0.3333, 0.8333, 0.1095], ["Si", 0.1667, 1.0, 0.1095], ["Si", 0.3333, 0.3333, 0.1095], ["Si", 0.5, 0.6667, 0.1095], ["Si", 0.5, 0.1667, 0.1095], ["Si", 0.6667, 0.5, 0.1095], ["Si", 0.8333, 0.8333, 0.1095], ["Si", 0.6667, 1.0, 0.1095], ["Si", 0.8333, 0.3333, 0.1095], ["Si", 0.0, 0.6667, 0.1095], ["Si", 0.0, 0.1667, 0.1095], ["C", 0.1667, 0.6667, 0.1232], ["C", 0.3333, 0.0, 0.1232], ["C", 0.1667, 0.1667, 0.1232], ["C", 0.3333, 0.5, 0.1232], ["C", 0.5, 0.8333, 0.1232], ["C", 0.5, 0.3333, 0.1232], ["C", 0.6667, 0.6667, 0.1232], ["C", 0.8333, 0.0, 0.1232], ["C", 0.6667, 0.1667, 0.1232], ["C", 0.8333, 0.5, 0.1232], ["C", 0.0, 0.8333, 0.1232], ["C", 0.0, 0.3333, 0.1232], ["Si", 0.1667, 0.6667, 0.1643], ["Si", 0.3333, 0.0, 0.1643], ["Si", 0.1667, 0.1667, 0.1643], ["Si", 0.3333, 0.5, 0.1643], ["Si", 0.5, 0.8333, 0.1643], ["Si", 0.5, 0.3333, 0.1643], ["Si", 0.6667, 0.6667, 0.1643], ["Si", 0.8333, 0.0, 0.1643], ["Si", 0.6667, 0.1667, 0.1643], ["Si", 0.8333, 0.5, 0.1643], ["Si", 0.0, 0.8333, 0.1643], ["Si", 0.0, 0.3333, 0.1643], ["C", 1.0, 0.5, 0.1778], ["C", 0.1667, 0.8333, 0.1778], ["C", 0.0, 0.0, 0.1778], ["C", 0.1667, 0.3333, 0.1778], ["C", 0.3333, 0.6667, 0.1778], ["C", 0.3333, 0.1667, 0.1778], ["C", 0.5, 0.5, 0.1778], ["C", 0.6667, 0.8333, 0.1778], ["C", 0.5, 1.0, 0.1778], ["C", 0.6667, 0.3333, 0.1778], ["C", 0.8333, 0.6667, 0.1778], ["C", 0.8333, 0.1667, 0.1778], ["Si", 1.0, 0.5, 0.219], ["Si", 0.1667, 0.8333, 0.219], ["Si", 0.0, 0.0, 0.219], ["Si", 0.1667, 0.3333, 0.219], ["Si", 0.3333, 0.6667, 0.219], ["Si", 0.3333, 0.1667, 0.219], ["Si", 0.5, 0.5, 0.219], ["Si", 0.6667, 0.8333, 0.219], ["Si", 0.5, 1.0, 0.219], ["Si", 0.6667, 0.3333, 0.219], ["Si", 0.8333, 0.6667, 0.219], ["Si", 0.8333, 0.1667, 0.219], ["C", 0.1667, 0.6667, 0.2327], ["C", 0.3333, 0.0, 0.2327], ["C", 0.1667, 0.1667, 0.2327], ["C", 0.3333, 0.5, 0.2327], ["C", 0.5, 0.8333, 0.2327], ["C", 0.5, 0.3333, 0.2327], ["C", 0.6667, 0.6667, 0.2327], ["C", 0.8333, 0.0, 0.2327], ["C", 0.6667, 0.1667, 0.2327], ["C", 0.8333, 0.5, 0.2327], ["C", 0.0, 0.8333, 0.2327], ["C", 0.0, 0.3333, 0.2327], ["H", 0.1667, 0.6667, 0.256], ["H", 0.3333, 0.0, 0.256], ["H", 0.1667, 0.1667, 0.256], ["H", 0.3333, 0.5, 0.256], ["H", 0.5, 0.8333, 0.256], ["H", 0.5, 0.3333, 0.256], ["H", 0.6667, 0.6667, 0.256], ["H", 0.8333, 0.0, 0.256], ["H", 0.6667, 0.1667, 0.256], ["H", 0.8333, 0.5, 0.256], ["H", 0.0, 0.8333, 0.256], ["H", 0.0, 0.3333, 0.256], ["O", 0.7751, 0.5005, 0.7845], ["Nd", 0.3338, 0.2303, 0.8701], ["Nd", 0.8588, 0.1032, 0.8625], ["O", 0.6623, 0.3312, 0.965], ["Sc", 0.7585, 0.2347, 0.8044], ["O", 0.6525, 0.8187, 0.6341], ["O", 0.1785, 0.1799, 0.9108], ["O", 0.4317, 0.3507, 0.7637], ["O", 0.2573, 0.8158, 0.7952], ["Sc", 0.0346, 0.2232, 0.934], ["O", 0.3043, 0.3386, 0.6838], ["O", 0.6058, 0.6, 0.9114], ["O", 0.4986, 0.4938, 0.6338], ["O", 0.856, 0.0884, 0.9121], ["Sc", 0.7795, 0.7065, 0.7861], ["Nd", 0.3535, 0.5206, 0.9293], ["O", 0.6734, 0.1804, 0.8754], ["Nd", 0.441, 0.8492, 0.6681], ["O", 0.3499, 0.459, 0.8755], ["O", 0.0851, 0.4261, 0.6895], ["O", 0.015, 0.9845, 0.6301], ["Nd", 0.2258, 0.3503, 0.7921], ["O", 0.3456, 0.2522, 0.8196], ["Nd", 0.2015, 0.1475, 0.7268], ["Sc", 0.9036, 0.0647, 0.793], ["O", 0.8365, 0.1774, 0.6336], ["O", 0.6631, 0.8286, 0.9647], ["O", 0.2149, 0.3937, 0.7401], ["O", 0.0646, 0.5416, 0.749], ["Nd", 0.0227, 0.6006, 0.8027], ["O", 0.1667, 0.0413, 0.6812], ["Sc", 0.5514, 0.377, 0.8007], ["O", 0.8416, 0.6743, 0.6308], ["O", 0.7735, 0.4339, 0.9118], ["O", 0.7529, 0.8781, 0.7763], ["Sc", 0.3787, 0.8587, 0.9369], ["Nd", 0.7348, 0.8894, 0.7248], ["O", 0.4949, 0.017, 0.6322], ["O", 0.21, 0.9744, 0.8542], ["O", 0.3636, 0.026, 0.9122], ["O", 0.4438, 0.7488, 0.8494], ["Nd", 0.86, 0.5638, 0.7324], ["Nd", 0.802, 0.8523, 0.9257], ["O", 0.9535, 0.1197, 0.7166], ["Nd", 0.4552, 0.7637, 0.7977], ["O", 0.0373, 0.1655, 0.828], ["Nd", 0.9721, 0.1059, 0.6647], ["Nd", 0.4407, 0.9471, 0.8711], ["O", 0.8268, 0.8438, 0.6824], ["O", 0.5794, 0.6015, 0.8064], ["O", 0.5979, 0.9867, 0.7056], ["Sc", 0.6618, 0.4907, 0.94], ["Sc", 0.9827, 0.3145, 0.7322], ["O", 0.823, 0.8534, 0.8704], ["Nd", 0.5924, 0.6353, 0.8594], ["Nd", 0.0216, 0.6206, 0.9248], ["O", 0.1808, 0.3527, 0.965], ["Sc", 0.1939, 0.0232, 0.9343], ["O", 0.3066, 0.0192, 0.7487], ["Nd", 0.0456, 0.8063, 0.6678], ["Nd", 0.5585, 0.1431, 0.7369], ["O", 0.0908, 0.1037, 0.7731], ["Nd", 0.398, 0.2308, 0.6567], ["Sc", 0.2561, 0.4726, 0.6621], ["O", 0.8285, 0.6548, 0.9622], ["O", 0.2575, 0.7082, 0.9042], ["O", 0.5125, 0.0084, 0.9659], ["O", 0.0819, 0.4051, 0.9102], ["O", 0.9963, 0.5068, 0.6324], ["O", 0.3233, 0.6487, 0.633], ["O", 0.4812, 0.2482, 0.7046], ["O", 0.4125, 0.6298, 0.6919], ["O", 0.0097, 0.0159, 0.9616], ["Nd", 0.1972, 0.9982, 0.8022], ["O", 0.8609, 0.1944, 0.9645], ["O", 0.1641, 0.3117, 0.6315], ["Sc", 0.6914, 0.6663, 0.6568], ["O", 0.22, 0.5456, 0.8128], ["O", 0.021, 0.8355, 0.9107], ["O", 0.9807, 0.6168, 0.8687], ["O", 0.4995, 0.4902, 0.965], ["Sc", 0.241, 0.5868, 0.7212], ["Sc", 0.7742, 0.4033, 0.8675], ["O", 0.8909, 0.3724, 0.8349], ["O", 0.8941, 0.2316, 0.7736], ["O", 0.7422, 0.542, 0.685], ["O", 0.0141, 0.7685, 0.76], ["O", 0.9501, 0.7852, 0.8183], ["O", 0.1907, 0.8424, 0.6308], ["O", 0.7234, 0.0451, 0.8189], ["O", 0.7012, 0.6555, 0.7422], ["O", 0.571, 0.1988, 0.7901], ["O", 0.3361, 0.6786, 0.9639], ["Nd", 0.825, 0.3686, 0.6654], ["O", 0.6462, 0.3268, 0.6317], ["Sc", 0.0002, 0.8185, 0.8648], ["Sc", 0.217, 0.8077, 0.7485], ["Nd", 0.6829, 0.165, 0.9291], ["O", 0.548, 0.9136, 0.9105], ["O", 0.8036, 0.3223, 0.7188], ["O", 0.1825, 0.8377, 0.9619], ["O", 0.3262, 0.1595, 0.9645], ["Nd", 0.4876, 0.4734, 0.7211], ["Nd", 0.1881, 0.539, 0.8646], ["O", 0.3806, 0.7417, 0.7495], ["O", 0.2047, 0.7555, 0.7031], ["O", 0.6098, 0.4148, 0.8498]]}, "structure_after_r2scan": {"lattice_angstrom": [[9.228, 5.328, 0.0], [-9.228, 5.328, 0.0], [0.0, 0.0, 45.985]], "sites_fractional": [["Si", 0.0023, 0.4991, 0.5978], ["Si", 0.1676, 0.8311, 0.5975], ["Si", 0.9987, 0.9933, 0.596], ["Si", 0.1657, 0.331, 0.5961], ["Si", 0.3314, 0.6651, 0.5976], ["Si", 0.332, 0.1636, 0.5866], ["Si", 0.4989, 0.5013, 0.5979], ["Si", 0.6644, 0.831, 0.5972], ["Si", 0.5023, 0.0009, 0.5979], ["Si", 0.6614, 0.3291, 0.5973], ["Si", 0.8342, 0.667, 0.595], ["Si", 0.8327, 0.1684, 0.598], ["C", 0.1664, 0.6659, 0.583], ["C", 0.3336, 0.9973, 0.5824], ["C", 0.1643, 0.1639, 0.5818], ["C", 0.3328, 0.4989, 0.5833], ["C", 0.4984, 0.8323, 0.5834], ["C", 0.4981, 0.3342, 0.5825], ["C", 0.6651, 0.6645, 0.5825], ["C", 0.8331, 0.9998, 0.5837], ["C", 0.6662, 0.1662, 0.583], ["C", 0.8321, 0.4968, 0.5837], ["C", 0.0024, 0.8313, 0.5819], ["C", 0.0003, 0.3323, 0.5829], ["Si", 0.166, 0.6661, 0.5419], ["Si", 0.3333, 0.9984, 0.5405], ["Si", 0.1653, 0.1662, 0.5402], ["Si", 0.3335, 0.5008, 0.5419], ["Si", 0.5, 0.8332, 0.5422], ["Si", 0.5005, 0.3346, 0.5405], ["Si", 0.6657, 0.6664, 0.5416], ["Si", 0.8326, 0.9996, 0.5422], ["Si", 0.6674, 0.1664, 0.542], ["Si", 0.8337, 0.4989, 0.5421], ["Si", 0.0002, 0.8323, 0.5413], ["Si", 0.9999, 0.3336, 0.5419], ["C", 0.1667, 0.5, 0.5276], ["C", 0.3333, 0.8333, 0.5276], ["C", 0.1667, 1.0, 0.5276], ["C", 0.3333, 0.3333, 0.5276], ["C", 0.5, 0.6667, 0.5276], ["C", 0.5, 0.1667, 0.5276], ["C", 0.6667, 0.5, 0.5276], ["C", 0.8333, 0.8333, 0.5276], ["C", 0.6667, 1.0, 0.5276], ["C", 0.8333, 0.3333, 0.5276], ["C", 0.0, 0.6667, 0.5276], ["C", 0.0, 0.1667, 0.5276], ["Si", 0.1667, 0.5, 0.4864], ["Si", 0.3333, 0.8333, 0.4864], ["Si", 0.1667, 1.0, 0.4864], ["Si", 0.3333, 0.3333, 0.4864], ["Si", 0.5, 0.6667, 0.4864], ["Si", 0.5, 0.1667, 0.4864], ["Si", 0.6667, 0.5, 0.4864], ["Si", 0.8333, 0.8333, 0.4864], ["Si", 0.6667, 1.0, 0.4864], ["Si", 0.8333, 0.3333, 0.4864], ["Si", 0.0, 0.6667, 0.4864], ["Si", 0.0, 0.1667, 0.4864], ["C", 0.1667, 0.6667, 0.4727], ["C", 0.3333, 0.0, 0.4727], ["C", 0.1667, 0.1667, 0.4727], ["C", 0.3333, 0.5, 0.4727], ["C", 0.5, 0.8333, 0.4727], ["C", 0.5, 0.3333, 0.4727], ["C", 0.6667, 0.6667, 0.4727], ["C", 0.8333, 0.0, 0.4727], ["C", 0.6667, 0.1667, 0.4727], ["C", 0.8333, 0.5, 0.4727], ["C", 0.0, 0.8333, 0.4727], ["C", 0.0, 0.3333, 0.4727], ["Si", 0.1667, 0.6667, 0.4317], ["Si", 0.3333, 0.0, 0.4317], ["Si", 0.1667, 0.1667, 0.4317], ["Si", 0.3333, 0.5, 0.4317], ["Si", 0.5, 0.8333, 0.4317], ["Si", 0.5, 0.3333, 0.4317], ["Si", 0.6667, 0.6667, 0.4317], ["Si", 0.8333, 0.0, 0.4317], ["Si", 0.6667, 0.1667, 0.4317], ["Si", 0.8333, 0.5, 0.4317], ["Si", 0.0, 0.8333, 0.4317], ["Si", 0.0, 0.3333, 0.4317], ["C", 1.0, 0.5, 0.4181], ["C", 0.1667, 0.8333, 0.4181], ["C", 0.0, 0.0, 0.4181], ["C", 0.1667, 0.3333, 0.4181], ["C", 0.3333, 0.6667, 0.4181], ["C", 0.3333, 0.1667, 0.4181], ["C", 0.5, 0.5, 0.4181], ["C", 0.6667, 0.8333, 0.4181], ["C", 0.5, 1.0, 0.4181], ["C", 0.6667, 0.3333, 0.4181], ["C", 0.8333, 0.6667, 0.4181], ["C", 0.8333, 0.1667, 0.4181], ["Si", 1.0, 0.5, 0.3769], ["Si", 0.1667, 0.8333, 0.3769], ["Si", 0.0, 0.0, 0.3769], ["Si", 0.1667, 0.3333, 0.3769], ["Si", 0.3333, 0.6667, 0.3769], ["Si", 0.3333, 0.1667, 0.3769], ["Si", 0.5, 0.5, 0.3769], ["Si", 0.6667, 0.8333, 0.3769], ["Si", 0.5, 1.0, 0.3769], ["Si", 0.6667, 0.3333, 0.3769], ["Si", 0.8333, 0.6667, 0.3769], ["Si", 0.8333, 0.1667, 0.3769], ["C", 0.1667, 0.6667, 0.3632], ["C", 0.3333, 0.0, 0.3632], ["C", 0.1667, 0.1667, 0.3632], ["C", 0.3333, 0.5, 0.3632], ["C", 0.5, 0.8333, 0.3632], ["C", 0.5, 0.3333, 0.3632], ["C", 0.6667, 0.6667, 0.3632], ["C", 0.8333, 0.0, 0.3632], ["C", 0.6667, 0.1667, 0.3632], ["C", 0.8333, 0.5, 0.3632], ["C", 0.0, 0.8333, 0.3632], ["C", 0.0, 0.3333, 0.3632], ["H", 0.1667, 0.6667, 0.3399], ["H", 0.3333, 0.0, 0.3399], ["H", 0.1667, 0.1667, 0.3399], ["H", 0.3333, 0.5, 0.3399], ["H", 0.5, 0.8333, 0.3399], ["H", 0.5, 0.3333, 0.3399], ["H", 0.6667, 0.6667, 0.3399], ["H", 0.8333, 0.0, 0.3399], ["H", 0.6667, 0.1667, 0.3399], ["H", 0.8333, 0.5, 0.3399], ["H", 0.0, 0.8333, 0.3399], ["H", 0.0, 0.3333, 0.3399], ["Si", 0.9998, 0.5, 0.0077], ["Si", 0.1678, 0.8375, 0.9973], ["Si", 0.9991, 0.0053, 0.9972], ["Si", 0.1704, 0.3375, 0.0001], ["Si", 0.3366, 0.6701, 0.9987], ["Si", 0.3311, 0.1667, 0.9995], ["Si", 0.4985, 0.498, 0.0004], ["Si", 0.6651, 0.8342, 0.9989], ["Si", 0.5016, 0.003, 0.0003], ["Si", 0.6611, 0.3295, 0.9998], ["Si", 0.833, 0.669, 0.9979], ["Si", 0.8337, 0.1706, 0.9989], ["C", 0.1675, 0.6696, 0.0123], ["C", 0.3323, 0.9996, 0.0133], ["C", 0.1648, 0.1682, 0.0133], ["C", 0.3349, 0.504, 0.0135], ["C", 0.4994, 0.8347, 0.0135], ["C", 0.4983, 0.3324, 0.0141], ["C", 0.6675, 0.6668, 0.0129], ["C", 0.8333, 0.0029, 0.0124], ["C", 0.6681, 0.1687, 0.0138], ["C", 0.8318, 0.5008, 0.0127], ["C", 0.0002, 0.836, 0.0111], ["C", 0.0013, 0.3342, 0.0142], ["Si", 0.1677, 0.668, 0.055], ["Si", 0.3326, 0.9998, 0.0542], ["Si", 0.1661, 0.1666, 0.0542], ["Si", 0.3343, 0.501, 0.0545], ["Si", 0.5001, 0.8332, 0.0543], ["Si", 0.4991, 0.3324, 0.0546], ["Si", 0.6672, 0.6671, 0.0541], ["Si", 0.8332, 0.0004, 0.0538], ["Si", 0.6664, 0.1663, 0.0546], ["Si", 0.8322, 0.5001, 0.0552], ["Si", 0.0, 0.8347, 0.0534], ["Si", 0.0, 0.3324, 0.0556], ["C", 0.1667, 0.5, 0.0683], ["C", 0.3333, 0.8333, 0.0683], ["C", 0.1667, 1.0, 0.0683], ["C", 0.3333, 0.3333, 0.0683], ["C", 0.5, 0.6667, 0.0683], ["C", 0.5, 0.1667, 0.0683], ["C", 0.6667, 0.5, 0.0683], ["C", 0.8333, 0.8333, 0.0683], ["C", 0.6667, 1.0, 0.0683], ["C", 0.8333, 0.3333, 0.0683], ["C", 0.0, 0.6667, 0.0683], ["C", 0.0, 0.1667, 0.0683], ["Si", 0.1667, 0.5, 0.1095], ["Si", 0.3333, 0.8333, 0.1095], ["Si", 0.1667, 1.0, 0.1095], ["Si", 0.3333, 0.3333, 0.1095], ["Si", 0.5, 0.6667, 0.1095], ["Si", 0.5, 0.1667, 0.1095], ["Si", 0.6667, 0.5, 0.1095], ["Si", 0.8333, 0.8333, 0.1095], ["Si", 0.6667, 1.0, 0.1095], ["Si", 0.8333, 0.3333, 0.1095], ["Si", 0.0, 0.6667, 0.1095], ["Si", 0.0, 0.1667, 0.1095], ["C", 0.1667, 0.6667, 0.1232], ["C", 0.3333, 0.0, 0.1232], ["C", 0.1667, 0.1667, 0.1232], ["C", 0.3333, 0.5, 0.1232], ["C", 0.5, 0.8333, 0.1232], ["C", 0.5, 0.3333, 0.1232], ["C", 0.6667, 0.6667, 0.1232], ["C", 0.8333, 0.0, 0.1232], ["C", 0.6667, 0.1667, 0.1232], ["C", 0.8333, 0.5, 0.1232], ["C", 0.0, 0.8333, 0.1232], ["C", 0.0, 0.3333, 0.1232], ["Si", 0.1667, 0.6667, 0.1643], ["Si", 0.3333, 0.0, 0.1643], ["Si", 0.1667, 0.1667, 0.1643], ["Si", 0.3333, 0.5, 0.1643], ["Si", 0.5, 0.8333, 0.1643], ["Si", 0.5, 0.3333, 0.1643], ["Si", 0.6667, 0.6667, 0.1643], ["Si", 0.8333, 0.0, 0.1643], ["Si", 0.6667, 0.1667, 0.1643], ["Si", 0.8333, 0.5, 0.1643], ["Si", 0.0, 0.8333, 0.1643], ["Si", 0.0, 0.3333, 0.1643], ["C", 1.0, 0.5, 0.1778], ["C", 0.1667, 0.8333, 0.1778], ["C", 0.0, 0.0, 0.1778], ["C", 0.1667, 0.3333, 0.1778], ["C", 0.3333, 0.6667, 0.1778], ["C", 0.3333, 0.1667, 0.1778], ["C", 0.5, 0.5, 0.1778], ["C", 0.6667, 0.8333, 0.1778], ["C", 0.5, 1.0, 0.1778], ["C", 0.6667, 0.3333, 0.1778], ["C", 0.8333, 0.6667, 0.1778], ["C", 0.8333, 0.1667, 0.1778], ["Si", 1.0, 0.5, 0.219], ["Si", 0.1667, 0.8333, 0.219], ["Si", 0.0, 0.0, 0.219], ["Si", 0.1667, 0.3333, 0.219], ["Si", 0.3333, 0.6667, 0.219], ["Si", 0.3333, 0.1667, 0.219], ["Si", 0.5, 0.5, 0.219], ["Si", 0.6667, 0.8333, 0.219], ["Si", 0.5, 1.0, 0.219], ["Si", 0.6667, 0.3333, 0.219], ["Si", 0.8333, 0.6667, 0.219], ["Si", 0.8333, 0.1667, 0.219], ["C", 0.1667, 0.6667, 0.2327], ["C", 0.3333, 0.0, 0.2327], ["C", 0.1667, 0.1667, 0.2327], ["C", 0.3333, 0.5, 0.2327], ["C", 0.5, 0.8333, 0.2327], ["C", 0.5, 0.3333, 0.2327], ["C", 0.6667, 0.6667, 0.2327], ["C", 0.8333, 0.0, 0.2327], ["C", 0.6667, 0.1667, 0.2327], ["C", 0.8333, 0.5, 0.2327], ["C", 0.0, 0.8333, 0.2327], ["C", 0.0, 0.3333, 0.2327], ["H", 0.1667, 0.6667, 0.256], ["H", 0.3333, 0.0, 0.256], ["H", 0.1667, 0.1667, 0.256], ["H", 0.3333, 0.5, 0.256], ["H", 0.5, 0.8333, 0.256], ["H", 0.5, 0.3333, 0.256], ["H", 0.6667, 0.6667, 0.256], ["H", 0.8333, 0.0, 0.256], ["H", 0.6667, 0.1667, 0.256], ["H", 0.8333, 0.5, 0.256], ["H", 0.0, 0.8333, 0.256], ["H", 0.0, 0.3333, 0.256], ["O", 0.7255, 0.5178, 0.7827], ["Nd", 0.3184, 0.2423, 0.8697], ["Nd", 0.79, 0.066, 0.8612], ["O", 0.6586, 0.3325, 0.9646], ["Sc", 0.6962, 0.2224, 0.8039], ["O", 0.6599, 0.8183, 0.6324], ["O", 0.1828, 0.206, 0.913], ["O", 0.374, 0.3716, 0.7664], ["O", 0.219, 0.8232, 0.7952], ["Sc", 0.0222, 0.2386, 0.9325], ["O", 0.2336, 0.3383, 0.6857], ["O", 0.5978, 0.6077, 0.9123], ["O", 0.5017, 0.496, 0.6339], ["O", 0.8469, 0.0994, 0.9098], ["Sc", 0.7579, 0.7208, 0.7875], ["Nd", 0.3411, 0.5087, 0.9304], ["O", 0.6441, 0.1799, 0.8736], ["Nd", 0.377, 0.8436, 0.6689], ["O", 0.329, 0.467, 0.8777], ["O", 0.0277, 0.426, 0.6913], ["O", 0.0169, 0.9938, 0.6309], ["Nd", 0.1671, 0.344, 0.7937], ["O", 0.2984, 0.2594, 0.8203], ["Nd", 0.1488, 0.1532, 0.7285], ["Sc", 0.8478, 0.0623, 0.7909], ["O", 0.8361, 0.1806, 0.6335], ["O", 0.6601, 0.8294, 0.9643], ["O", 0.1508, 0.3868, 0.742], ["O", 0.0055, 0.5391, 0.7505], ["Nd", 0.9827, 0.5995, 0.8009], ["O", 0.1434, 0.0521, 0.6836], ["Sc", 0.5063, 0.3925, 0.7991], ["O", 0.8398, 0.6807, 0.6303], ["O", 0.7624, 0.4332, 0.9113], ["O", 0.7115, 0.8746, 0.7725], ["Sc", 0.3699, 0.8603, 0.9366], ["Nd", 0.6903, 0.8906, 0.7219], ["O", 0.4919, 0.0026, 0.6327], ["O", 0.19, 0.9857, 0.854], ["O", 0.3571, 0.0404, 0.9127], ["O", 0.4117, 0.7487, 0.8503], ["Nd", 0.8084, 0.5662, 0.7316], ["Nd", 0.7939, 0.8612, 0.925], ["O", 0.9065, 0.1172, 0.7163], ["Nd", 0.4169, 0.7637, 0.7985], ["O", 0.965, 0.1651, 0.8274], ["Nd", 0.948, 0.1009, 0.6649], ["Nd", 0.4083, 0.9489, 0.8717], ["O", 0.8091, 0.8555, 0.6817], ["O", 0.5539, 0.6188, 0.8087], ["O", 0.5357, 0.9807, 0.7075], ["Sc", 0.6554, 0.4945, 0.9399], ["Sc", 0.9257, 0.3101, 0.7322], ["O", 0.7913, 0.8483, 0.8705], ["Nd", 0.5605, 0.6366, 0.8607], ["Nd", 0.0074, 0.6349, 0.9211], ["O", 0.1699, 0.3509, 0.9651], ["Sc", 0.1862, 0.0356, 0.9343], ["O", 0.2621, 0.0306, 0.749], ["Nd", 0.0198, 0.8143, 0.6681], ["Nd", 0.5121, 0.1557, 0.7338], ["O", 0.0415, 0.1015, 0.7749], ["Nd", 0.3436, 0.249, 0.6595], ["Sc", 0.1904, 0.4777, 0.661], ["O", 0.8282, 0.6538, 0.9616], ["O", 0.2424, 0.7338, 0.9021], ["O", 0.5089, 0.0103, 0.9651], ["O", 0.0774, 0.4313, 0.9133], ["O", 0.0114, 0.4965, 0.6334], ["O", 0.3214, 0.6548, 0.6332], ["O", 0.4469, 0.2912, 0.705], ["O", 0.3394, 0.6262, 0.6919], ["O", 0.9999, 0.0122, 0.9612], ["Nd", 0.1617, 0.0046, 0.8023], ["O", 0.85, 0.1966, 0.9638], ["O", 0.1681, 0.3148, 0.6316], ["Sc", 0.6866, 0.6732, 0.6557], ["O", 0.1768, 0.5465, 0.8142], ["O", 0.0058, 0.8486, 0.9094], ["O", 0.9646, 0.6242, 0.8687], ["O", 0.492, 0.4868, 0.965], ["Sc", 0.1788, 0.5868, 0.7224], ["Sc", 0.7401, 0.4018, 0.8667], ["O", 0.8297, 0.386, 0.8291], ["O", 0.8297, 0.2224, 0.7723], ["O", 0.8, 0.5849, 0.6818], ["O", 0.9683, 0.7733, 0.7604], ["O", 0.9233, 0.7932, 0.8186], ["O", 0.1824, 0.8396, 0.633], ["O", 0.6483, 0.0221, 0.8168], ["O", 0.6431, 0.6542, 0.7319], ["O", 0.5271, 0.2149, 0.7858], ["O", 0.333, 0.6774, 0.9629], ["Nd", 0.8119, 0.3835, 0.6655], ["O", 0.6352, 0.323, 0.632], ["Sc", 0.9801, 0.8246, 0.8642], ["Sc", 0.1758, 0.8186, 0.7495], ["Nd", 0.6691, 0.1664, 0.9283], ["O", 0.5381, 0.9219, 0.909], ["O", 0.7509, 0.3248, 0.7173], ["O", 0.1735, 0.8338, 0.9611], ["O", 0.3207, 0.1597, 0.9649], ["Nd", 0.4125, 0.4836, 0.723], ["Nd", 0.1785, 0.5558, 0.8657], ["O", 0.3242, 0.7283, 0.7514], ["O", 0.1601, 0.7626, 0.7037], ["O", 0.5663, 0.4127, 0.8532]]}, "definitions": "The barrier for holes is the channel's valence edge less the insulator's, and that for electrons is the insulator's conduction edge less the channel's. By our own rule, the glass's valence edge passes over one filled level for every 20 anions, which in oxides usually puts it 0.2 to 0.7 eV under the highest, and with nitrogen can put it further. Its conduction edge passes over up to as many empty levels that are spread over fewer than ten atoms.", "run_times": ["r²SCAN and HSE06 on the channel's crystal in our DFT code (8 atoms): 8 s on 16 vCPUs (Intel Xeon).", "melt, quench and vibrations of the glass with PET-MAD, 6 runs (100 atoms): 854 to 1,808 s each on 4 vCPUs (AMD EPYC, Intel Xeon).", "r²SCAN relaxation of the glass in our DFT code, 6 runs (100 atoms): 264 to 701 s each on 16 vCPUs (AMD EPYC, Intel Xeon).", "levels of the glass in our DFT code, once with HSE06 and twice with dielectric-dependent PBE0, 6 runs (100 atoms): 231 to 474 s each on 16 vCPUs (AMD EPYC, Intel Xeon).", "melt and quench of the insulator on the channel with PET-MAD, 10 runs (275 atoms): 754 to 4,986 s each on 16 vCPUs (AMD EPYC, Intel Xeon).", "r²SCAN relaxation of the stack in our DFT code, 10 runs (371 atoms): 276 to 831 s each on 16 vCPUs (AMD EPYC, Intel Xeon)."]}